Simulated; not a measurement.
{"title": "H₂O breaking the last Ge–Ge back bond of (*Ge)GeHCl₂, on Ge(111), with one H on each top Ge atom", "sort": "cleavage of the last back bond", "process": "chemical etching, by neutral molecules or atoms in a vacuum, with no ions, light or solvent", "equation": "(*Ge)GeHCl₂ + H₂O(g) → *GeH + GeHCl₂(OH)(g)", "notation": "A star marks an atom that is bound to the rest of the solid, a dot a dangling bond, and (g) one molecule or atom in the gas.", "surface": "Ge(111), with one H on each top Ge atom. In place of one H, a further Ge atom with H, Cl and Cl was bound to the surface.", "molecules": ["H₂O, water"], "series": [{"series": "A molecule breaks one of a surface atom's bonds (the proton's relay: none; the surface: Ge(111), with one H on each top Ge atom; the site: 1; the bond: to *Ge (a back bond); the atom's end groups: HCl₂; the atom's bonds to the solid: 1; the added atom: Ge)", "what_changes": "the etchant", "here": "H₂O"}, {"series": "A molecule breaks one of a surface atom's bonds (the etchant: H₂O; the proton's relay: none; the surface: Ge(111), with one H on each top Ge atom; the site: 1; the bond: to *Ge (a back bond); the atom's bonds to the solid: 1; the added atom: Ge)", "what_changes": "the atom's end groups", "here": "HCl₂"}], "method": {"slab": "The slab was cut from the bulk crystal, with 3 bilayers and an H-capped back. The lowest bilayer and its H are held. For this record DFT relaxed all but the 27 held atoms of the slab's 75 (Ge₅₅H₁₈Cl₂), in a periodic cell of 12.00 by 12.00 Å at 120° (1.25 nm²) that is 27.5 Å high. The cell's sides and the held atoms' places were set beforehand, with our DFT code, another plane-wave PAW code.", "dft": "Plane-wave PAW DFT in VASP 6.6.1, with a cutoff of 500 eV, a 2×2 mesh of k-points shifted from Γ by 0.5 and 0.5 of a step, Gaussian smearing of 0.01 eV and a dipole correction. Each gas is one molecule in a box, at the same cutoff. The PAW datasets are VASP's Cl_h, Ge_GW, Ge_d, H_GW and O_GW_new, whose projectors are applied in real space on slabs. Of an element's two, the one with the d shell as valence is for its atoms in the bonds that the search named, those that leave, those bound to N, O or F before the step, and a gas's. Structures were converged on r²SCAN+rVV10's own forces, to 0.045 eV/Å unless a doubt says otherwise, by our optimiser, in which a learned potential only chooses the next point. Each energy is then a single point from a fresh start, with its total moment held at a whole number. Where a closed shell on a slab had orbitals that polarise easily, or a narrow gap, a start with opposed moments was tried too, and a triplet if that won, if the gap was narrow or, in r²SCAN+rVV10, if one atom had filled and empty levels close together. A molecule with a small gap was tried at other total moments. Other methods began from r²SCAN+rVV10's moments, and on a slab kept an open shell's total. The lowest state is given, and that search can miss a lower one. The values in HSE06-D3(BJ), rev-vdW-DF2 and RPBE are such single points on r²SCAN+rVV10's structures, and not those methods' own minima or saddles. RPBE has no dispersion term, so can put a state that dispersion binds, as it does a large adsorbed molecule, far too high. Short launches in RPBE start each run, seed its spins, and print the charges of r²SCAN+rVV10's orbitals, which they then hold still. Their energies and forces, of which VASP can warn, aren't used. HSE06's exact exchange is on VASP's coarser grid (PRECFOCK = Fast), which by an estimate puts about 1% of such cases off by 0.02 to 0.05 eV, or over 10% of a small value.", "search": "Paths were searched with the potential PET-MAD (PET-MAD-S 1.6, learned from r²SCAN without spin), with D3(BJ) added. From 1 choice of reacting atoms it relaxed 112 poses with the bonds half made, tried to climb from 17 of them to saddles, and drove the bonds from 10 other starts, and found 11 paths, repeats included. 4 of the lowest paths were then tried in DFT. The record gives one that runs downhill from the gas if there is one, and otherwise the lowest, preferring those without side reactions. Each saddle has a negative curvature in DFT, and was followed down on both sides. A lower path, or another reaction altogether, may exist. Any barrier between the gas and the path's start wasn't searched for in DFT. Beside those counts, a second search from 40 new starts, with another learned potential, offered DFT two further paths. The path that is given came from it. The lowest product was also sought by a second search, from new starts.", "clusters": "A value “on a cluster” is the slab's in HSE06-D3(BJ), plus the named method's less HSE06-D3(BJ)'s on H12Cl2Ge5O, which is cut from each structure around the reacting atoms, with H on its 9 cut bonds. A gas is its own cluster. Those runs are PySCF's, all-electron and scalar-relativistic (X2C), with density fitting and no counterpoise correction. The functionals are in x2c-TZVPPall with added diffuse functions, and the VV10 and rVV10 terms are evaluated on densities that were converged without them. Whatever the cluster leaves out, such as most of a molecule's binding by dispersion, stays the hybrid's. As a test of the cut, the change from r²SCAN+rVV10 to HSE06-D3(BJ) in the barrier differs by 0.02 eV between cluster and slab, or 1% of that value. In six steps of deposition, ωB97M-V's values on a cluster lay a mean 0.07 eV (6%) from its values on the whole slab in our DFT code, mostly binding more, and 0.19 eV (25%) for one adsorption.", "zero_point_terms": "They are harmonic, from the vibrations of 11 atoms at and around the reacting bonds, with all the others held. DFT's are from central differences of 0.03 Å, which soften the turning of an X–H, so that a free H₂'s or HF's reads up to about 200i cm⁻¹. "}, "known_errors": ["Where 17 saddles from the same search were set against experiments, mostly for small molecules on silicon and metals, r²SCAN+rVV10's energy from the gas was off by 0.38 eV on average (70% of their mean size), and too low in 16. Against seven measured activation energies of eliminations from silanes, halodisilanes and germanes in the gas, r²SCAN+rVV10 with zero-point terms was off by 0.18 eV on average (8%), and missed our mark on the changes between like reactions (0.28 eV off, or about 100% of their mean size). On those molecules ωB97M-V (7%) and CCSD(T) (5%) met our marks. The highest step of one atom's removal didn't predict the measured activation energies of eight whole etches of Si and SiO₂, and missed our mark. Three of those, all by halogens or their atoms, had a stage for which no path to a stable product was found, and the other five were off by 0.8 eV on average (about 80%). These checks, and any counts of repeated searches, are from calculations in our DFT code, another code. The quickest 26 of 28 steps that were searched afresh in both codes had the same sort of outcome, though in one a search found only a part of the path. Their r²SCAN+rVV10 barriers and other energies differed by a mean 0.018 eV (under 2%), and by at most 0.05 eV but for two reaction energies (0.13 and 0.28 eV), whose searches probably found different products. The other 2 weren't compared.", "In a random 44 steps with a whole barrier, a harder search from another seed moved that by a mean 0.04 eV (3%), and lowered no highest saddle by over 0.05 eV, but in two it found only a barrier 0.3 or 0.5 eV (5 or 48%) higher. Of eight with a partial or stray path, it lowered one by 1.05 eV (75% of those barriers' mean). Of 11 with no barrier, it gave a saddle in one. ", "Energies are electronic ones, extrapolated to no smearing, with no zero-point, thermal or entropy terms and no spin–orbit coupling. They hold for this slab and coverage, and the slab's size wasn't varied for this case."], "reacting_bonds": {"mechanism_searched": "The reacting Ge atom gains OH, and the Ge atom from which it parts gains H.", "site_and_mechanism": "directly", "bonds_to_form": ["Ge72–O76", "Ge46–H77"], "bonds_to_break": ["O76–H77", "Ge72–Ge46"]}, "outcome": "One saddle was found on the path.", "values": [{"quantity": "barrier", "definition": "The energy of the saddle less that of the path's start.", "eV": {"r²SCAN+rVV10": 1.87, "HSE06-D3(BJ)": 1.99, "rev-vdW-DF2": 1.75, "RPBE": 1.71, "ωB97M-V on a cluster": 2.06}, "agreement": "The slab's 3 methods with dispersion span 0.24 eV, or 13% of r²SCAN+rVV10's value.", "zero_point_term_to_add_eV": {"r²SCAN+rVV10": -0.03}}, {"quantity": "saddle's energy from the gas", "definition": "The energy of the saddle less that of the reactants apart. It's negative where the saddle lies below the gas's level.", "eV": {"r²SCAN+rVV10": 1.59, "HSE06-D3(BJ)": 1.75, "rev-vdW-DF2": 1.51, "RPBE": 1.73, "ωB97M-V on a cluster": 1.83}, "agreement": "The slab's 3 methods with dispersion agree on the sign, and span 0.24 eV, or 15% of r²SCAN+rVV10's value. RPBE, without dispersion, has the same sign as r²SCAN+rVV10.", "zero_point_term_to_add_eV": {"r²SCAN+rVV10": 0.02}}, {"quantity": "reverse barrier", "definition": "The energy of the saddle less that of the path's end.", "eV": {"r²SCAN+rVV10": 1.4, "HSE06-D3(BJ)": 1.38, "rev-vdW-DF2": 1.21, "RPBE": 1.4, "ωB97M-V on a cluster": 1.59}, "agreement": "The slab's 3 methods with dispersion span 0.19 eV, or 14% of r²SCAN+rVV10's value.", "zero_point_term_to_add_eV": {"r²SCAN+rVV10": 0.03}}, {"quantity": "adsorption energy", "definition": "The energy of the path's start less that of the reactants apart. It's negative where the gas binds, before it reacts. Only places near the reacting sites were searched.", "eV": {"r²SCAN+rVV10": -0.27, "HSE06-D3(BJ)": -0.24, "rev-vdW-DF2": -0.24, "RPBE": 0.02, "ωB97M-V on a cluster": -0.23}, "agreement": "The slab's 3 methods with dispersion agree on the sign, and span 0.03 eV, or 11% of r²SCAN+rVV10's value.", "zero_point_term_to_add_eV": {"r²SCAN+rVV10": 0.04}}, {"quantity": "reaction energy", "definition": "The energy of the products apart less that of the reactants apart. It's negative where the step releases energy. The surface after was relaxed from this path's end, and may not be in its lowest form.", "eV": {"r²SCAN+rVV10": 0.45, "HSE06-D3(BJ)": 0.73, "rev-vdW-DF2": 0.53, "RPBE": 0.07, "ωB97M-V on a cluster": 0.57}, "agreement": "The slab's 3 methods with dispersion agree on the sign, and span 0.28 eV, or 62% of r²SCAN+rVV10's value. RPBE, without dispersion, has the same sign as r²SCAN+rVV10.", "zero_point_term_to_add_eV": {"r²SCAN+rVV10": -0.02}}, {"quantity": "reaction energy before anything leaves", "definition": "The energy of the path's end less that of the reactants apart.", "eV": {"r²SCAN+rVV10": 0.19, "HSE06-D3(BJ)": 0.37, "rev-vdW-DF2": 0.3, "RPBE": 0.33, "ωB97M-V on a cluster": 0.23}, "agreement": "The slab's 3 methods with dispersion agree on the sign, and span 0.18 eV, or 95% of r²SCAN+rVV10's value. RPBE, without dispersion, has the same sign as r²SCAN+rVV10.", "zero_point_term_to_add_eV": {"r²SCAN+rVV10": -0.01}}, {"quantity": "desorption energy of what leaves", "definition": "The energy of the products apart less that of the path's end. It includes the surface's relaxation afterwards, and no barrier to it was searched for.", "eV": {"r²SCAN+rVV10": 0.26, "HSE06-D3(BJ)": 0.36, "rev-vdW-DF2": 0.23, "RPBE": -0.27, "ωB97M-V on a cluster": 0.34}, "agreement": "The slab's 3 methods with dispersion agree on the sign, and span 0.13 eV, or 50% of r²SCAN+rVV10's value. RPBE, without dispersion, has the opposite sign to r²SCAN+rVV10.", "zero_point_term_to_add_eV": {"r²SCAN+rVV10": 0.0}}], "rate_constants": {"about": "log₁₀ of rates in s⁻¹ over one saddle at one site, by harmonic transition-state theory. Each takes its method's energies, and r²SCAN+rVV10's quantum vibrations of the atoms that the zero-point terms cover, with those under 50 cm⁻¹ raised to that. The spread is that of the methods with dispersion. It isn't the whole error, since tunnelling, other paths, anharmonic motion and the other atoms' entropy are left out. None is given where a barrier is too low for the theory, or from a molecule that the method binds by under 3kT. They haven't been checked against measurements, and aren't rates of growth or etching.", "tables": [{"of": "From the gas over the saddle. It's for a free site and an ideal gas at 1 Torr, and holds while adsorbed molecules mostly desorb again. None is given where they would mostly fill the site.", "rates": [{"celsius": 25, "log10_per_second": {"r²SCAN+rVV10": -24.8, "HSE06-D3(BJ)": -27.5, "rev-vdW-DF2": -23.4, "RPBE": -27.2, "ωB97M-V on a cluster": -28.7}, "spread_in_decades": 5.3}, {"celsius": 250, "log10_per_second": {"r²SCAN+rVV10": -13.3, "HSE06-D3(BJ)": -14.8, "rev-vdW-DF2": -12.5, "RPBE": -14.7, "ωB97M-V on a cluster": -15.6}, "spread_in_decades": 3.1}, {"celsius": 600, "log10_per_second": {"r²SCAN+rVV10": -7.1, "HSE06-D3(BJ)": -8.0, "rev-vdW-DF2": -6.6, "RPBE": -7.9, "ωB97M-V on a cluster": -8.4}, "spread_in_decades": 1.8}]}, {"of": "From the path's start over the saddle. The molecule can desorb instead, so this doesn't rank gases by how readily they react.", "rates": [{"celsius": 25, "log10_per_second": {"r²SCAN+rVV10": -20.0, "HSE06-D3(BJ)": -22.1, "rev-vdW-DF2": -18.1, "RPBE": null, "ωB97M-V on a cluster": -23.2}, "spread_in_decades": 5.1}, {"celsius": 250, "log10_per_second": {"r²SCAN+rVV10": -7.0, "HSE06-D3(BJ)": -8.2, "rev-vdW-DF2": -5.9, "RPBE": null, "ωB97M-V on a cluster": -8.8}, "spread_in_decades": 2.9}, {"celsius": 600, "log10_per_second": {"r²SCAN+rVV10": -0.2, "HSE06-D3(BJ)": null, "rev-vdW-DF2": null, "RPBE": null, "ωB97M-V on a cluster": null}}]}, {"of": "Backwards from the path's end over the saddle. The molecule can desorb instead, so this doesn't rank gases by how readily they react.", "rates": [{"celsius": 25, "log10_per_second": {"r²SCAN+rVV10": -12.5, "HSE06-D3(BJ)": -12.0, "rev-vdW-DF2": -9.2, "RPBE": null, "ωB97M-V on a cluster": -15.7}, "spread_in_decades": 6.5}, {"celsius": 250, "log10_per_second": {"r²SCAN+rVV10": -2.1, "HSE06-D3(BJ)": -1.9, "rev-vdW-DF2": -0.3, "RPBE": null, "ωB97M-V on a cluster": -3.9}, "spread_in_decades": 3.6}, {"celsius": 600, "log10_per_second": {"r²SCAN+rVV10": 3.3, "HSE06-D3(BJ)": 3.5, "rev-vdW-DF2": 4.5, "RPBE": null, "ωB97M-V on a cluster": 2.3}, "spread_in_decades": 2.2}]}]}, "notes": ["A separate search over sites and conformers found no product of this equation alone that lies more than 0.05 eV below this path's."], "states": {"about": "All of these are r²SCAN+rVV10's, unless a key names another method. An atom's number is its place in the cell, and a bonded neighbour is any atom within about 1.3 times the sum of the covalent radii, which at a saddle can be a mere contact. Energies count from the surface before the step, with any arriving gas far away. An imaginary wavenumber is from DFT's curvature along a direction that the optimiser's model gave, so its size is roughly a lower limit. Stiff vibrations are the harmonic ones above 1300 cm⁻¹, of the atoms around the reacting bonds alone. A slab's gap and edges are those of the whole thin slab at its k-points, surface states and underside included, so they aren't the material's own. Those points omit Γ, so they can overstate even the slab's gap, and serve only to compare states. Where a molecule has no bound empty level, its LUMO is a state of its box. The dipole is the whole cell's, and is positive where its positive end is on top. Bader's charges are left out where their basins were doubtful, and on a slab with covalent bonds between like atoms, where their signs can mislead. Hirshfeld's are on another scale, and are usually several times smaller. ", "in_order": [{"state": "the surface before the step", "is": "a minimum", "lengths_Å": {"Ge72–Ge46": 2.43}, "stiff_vibrations_per_cm": [2101], "bonded_neighbours_Å": {"Ge46": "Ge72 2.43, Ge39 2.44, Ge40 2.44, Ge37 2.44", "Ge72": "H73 1.53, Cl74 2.17, Cl75 2.17, Ge46 2.43"}, "hirshfeld_charges_e": {"Ge46": 0.0, "Ge72": 0.27}, "gap_eV": {"r²SCAN+rVV10": 1.49, "HSE06-D3(BJ)": 1.82}, "band_edges_from_the_vacuum_eV": {"r²SCAN+rVV10": {"highest_filled": -5.13, "lowest_empty": -3.64}, "HSE06-D3(BJ)": {"highest_filled": -5.32, "lowest_empty": -3.5}}, "dipole_e_Å": -0.3}, {"state": "the arriving gas", "is": "a molecule of H₂O", "lengths_Å": {"O76–H77": 0.96}, "stiff_vibrations_per_cm": [1629, 3778, 3882], "bonded_neighbours_Å": {"O76": "H77 0.96, H78 0.96", "H77": "O76 0.96"}, "hirshfeld_charges_e": {"O76": -0.31, "H77": 0.15}, "homo_lumo_gap_eV": {"r²SCAN+rVV10": 7.19, "HSE06-D3(BJ)": 7.95}}, {"state": "the path's start", "is": "a minimum", "energy_eV": -0.27, "lengths_Å": {"Ge72–O76": 4.13, "Ge46–H77": 5.03, "O76–H77": 0.96, "Ge72–Ge46": 2.43}, "stiff_vibrations_per_cm": [1634, 2102, 3722, 3819], "bonded_neighbours_Å": {"Ge46": "Ge72 2.43, Ge40 2.44, Ge39 2.45, Ge37 2.45", "Ge72": "H73 1.53, Cl75 2.17, Cl74 2.18, Ge46 2.43", "O76": "H77 0.96, H78 0.97", "H77": "O76 0.96"}, "hirshfeld_charges_e": {"Ge46": 0.0, "Ge72": 0.28, "O76": -0.29, "H77": 0.13}, "gap_eV": {"r²SCAN+rVV10": 1.49, "HSE06-D3(BJ)": 1.82}, "dipole_e_Å": -0.24}, {"state": "the saddle", "is": "a saddle", "energy_eV": 1.59, "lengths_Å": {"Ge72–O76": 1.94, "Ge46–H77": 2.09, "O76–H77": 1.05, "Ge72–Ge46": 3.25}, "angles_deg": {"H77–O76–Ge72": 95, "Ge46–Ge72–O76": 67, "O76–H77–Ge46": 152, "Ge72–Ge46–H77": 44}, "stiff_vibrations_per_cm": [1426, 2141, 2232, 3448], "bonded_neighbours_Å": {"Ge46": "Ge37 2.45, Ge39 2.46, Ge40 2.47", "Ge72": "H73 1.51, O76 1.94, Cl75 2.11, Cl74 2.14", "O76": "H78 0.98, H77 1.05, Ge72 1.94", "H77": "O76 1.05"}, "hirshfeld_charges_e": {"Ge46": -0.09, "Ge72": 0.43, "O76": -0.15, "H77": 0.08}, "gap_eV": {"r²SCAN+rVV10": 1.43, "HSE06-D3(BJ)": 1.79}, "dipole_e_Å": 0.13}, {"state": "the path's end", "is": "a minimum", "energy_eV": 0.19, "lengths_Å": {"Ge72–O76": 1.76, "Ge46–H77": 1.54, "O76–H77": 2.7, "Ge72–Ge46": 4.17}, "stiff_vibrations_per_cm": [2054, 2205, 3780], "bonded_neighbours_Å": {"Ge46": "H77 1.54, Ge37 2.43, Ge40 2.44, Ge39 2.44", "Ge72": "H73 1.51, O76 1.76, Cl75 2.14, Cl74 2.14", "O76": "H78 0.96, Ge72 1.76", "H77": "Ge46 1.54"}, "hirshfeld_charges_e": {"Ge46": 0.05, "Ge72": 0.43, "O76": -0.28, "H77": -0.07}, "gap_eV": {"r²SCAN+rVV10": 1.49, "HSE06-D3(BJ)": 1.82}, "dipole_e_Å": -0.14}, {"state": "the surface after the step", "is": "a minimum", "lengths_Å": {"Ge46–H77": 1.54}, "stiff_vibrations_per_cm": [2037], "bonded_neighbours_Å": {"Ge46": "H77 1.54, Ge39 2.44, Ge40 2.44, Ge37 2.44", "H77": "Ge46 1.54"}, "hirshfeld_charges_e": {"Ge46": 0.05, "H77": -0.06}, "gap_eV": {"r²SCAN+rVV10": 1.49, "HSE06-D3(BJ)": 1.82}, "band_edges_from_the_vacuum_eV": {"r²SCAN+rVV10": {"highest_filled": -4.69, "lowest_empty": -3.2}, "HSE06-D3(BJ)": {"highest_filled": -4.87, "lowest_empty": -3.05}}, "dipole_e_Å": 0.0}, {"state": "the leaving gas", "is": "a molecule of GeH₂OCl₂", "lengths_Å": {"Ge72–O76": 1.75}, "stiff_vibrations_per_cm": [2218, 3802], "bonded_neighbours_Å": {"Ge72": "H73 1.51, O76 1.75, Cl74 2.14, Cl75 2.14", "O76": "H78 0.96, Ge72 1.75"}, "hirshfeld_charges_e": {"Ge72": 0.46, "O76": -0.31}, "homo_lumo_gap_eV": {"r²SCAN+rVV10": 6.29, "HSE06-D3(BJ)": 7.32}}]}, "structures": {"about": "Positions in Å of the reacting groups and the atoms that hold them, with the vacuum along +z. The minima and saddles are r²SCAN+rVV10's. The slab is periodic in its plane, so two bonded atoms may be printed a cell apart.", "the path's start": "Ge37 1.99 8.10 14.06; Ge39 4.01 4.60 14.06; Ge40 6.05 8.11 14.12; Ge46 4.01 6.93 14.79; Ge72 3.87 6.84 17.21; H73 2.71 6.12 17.90; Cl74 5.65 5.88 18.05; Cl75 3.88 8.83 18.08; O76 7.44 8.83 17.85; H77 6.75 9.39 18.22; H78 7.11 7.94 18.02", "the saddle": "Ge37 2.04 8.06 14.10; Ge39 4.00 4.69 14.07; Ge40 5.92 8.05 14.04; Ge46 3.98 6.94 15.08; Ge72 4.24 5.54 18.01; H73 4.02 4.43 17.00; Cl74 5.31 4.68 19.65; Cl75 2.56 6.54 18.79; O76 5.54 6.95 17.71; H77 5.13 7.27 16.80; H78 6.47 6.67 17.54", "the path's end": "Ge37 2.00 8.09 14.04; Ge39 4.00 4.62 14.09; Ge40 6.00 8.08 14.09; Ge46 3.98 6.94 14.85; Ge72 4.81 5.03 18.46; H73 3.80 4.48 17.48; Cl74 5.73 3.47 19.60; Cl75 3.89 6.37 19.84; O76 6.07 5.88 17.56; H77 3.91 7.00 16.39; H78 6.81 6.14 18.12"}, "run_times": ["relaxations with the learned potential PET-MAD and D3(BJ) (75 atoms): 42 s on 8 vCPUs (AMD EPYC).", "search for the step's paths with the learned potential PET-MAD and D3(BJ) (78 atoms): 2,350 s on 16 vCPUs (AMD EPYC).", "starts for a second search with the learned potential PET-MAD and D3(BJ) (78 atoms): 304 s on 8 vCPUs (AMD EPYC).", "searches for saddles and their ends with a learned potential, and not DFT (78 atoms): 92 s on one shared H100.", "single points on a second search's paths with the learned potential PET-MAD and D3(BJ) (78 atoms): 60 s on 4 vCPUs (Intel Xeon).", "search for the lowest product with the learned potential PET-MAD and D3(BJ) (78 atoms): 92 s on 16 vCPUs (AMD EPYC).", "first guesses at the step's saddles with the learned potential PET-MAD and D3(BJ) (78 atoms): 146 s on 16 vCPUs (AMD EPYC).", "relaxations with a learned potential, and not DFT (72 atoms): 4 s on one shared H100.", "checks of the proposed structures with the learned potential PET-MAD and D3(BJ) (78 atoms): 59 s on 8 vCPUs (Intel Xeon).", "single points of a molecule or a capped cluster in HSE06-D3(BJ), ωB97M-V, r²SCAN+rVV10, in a triple-zeta basis, in PySCF, 4 runs (17 to 20 atoms): 140 to 158 s each on 16 vCPUs (AMD EPYC).", "single points of a molecule or a capped cluster in HSE06-D3(BJ), ωB97M-V, r²SCAN+rVV10, in a triple-zeta basis, in PySCF, 3 runs (3 to 14 atoms): 12 to 100 s each on 8 vCPUs (AMD EPYC, Intel Xeon)."]}